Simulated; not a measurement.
{"formula": "CaMnSb2", "space_group": "P4/nmm", "property": "surface energy and work function", "of": {"face": "(0 0 1)", "termination": "half a plane of Sb, with Ca at 2.48 Å beneath it as cut"}, "method": {"name": "r²SCAN+rVV10 on a slab", "program": "dft", "known_error": "In our r²SCAN tests on four faces of Fe and Ni, work functions were 0.25 to 1.0 eV too low, and Fe's mean surface energy matched measurement; other magnets' are untested."}, "notes": ["The slab was started in the crystal's magnetic order, and no other was tried at the face.", "The surface stress is rough: in our test on one face of a metal, it went from 0.8 to 1.9 N/m with the mesh and the thickness.", "The moments are sizes, for each element's outermost atoms, however deep those lie. Each is within a sphere whose radius is about 0.4 of its atom's shortest bond, so a change in that bond at the face changes the value by that alone.", "The cut leaves half of one plane on each side, and a face that ends in a whole plane can have very different values.", "The cut breaks 21.5 Ca–Sb (3.29 Å) and 10.7 Sb–Sb (3.05 Å) bonds per nm², for the two new faces together.", "The slab is bare and stoichiometric. A learned potential (PET-OMat) chose its cut and starting positions, from which r²SCAN+rVV10 relaxed it. A reconstruction may have been missed, and no other thickness was tried.", "The values leave out spin–orbit coupling.", "The remaining notes are on the crystal's structure and ground state.", "r²SCAN+rVV10 can give a metal moments that are too large, or that the real one lacks, and can choose the wrong order."], "structure": {"origin_choice": 2, "cell": {"a": 4.317, "c": 10.989}, "sites": [["Ca", "2c", 0.25, 0.25, 0.2741], ["Mn", "2a", 0.75, 0.25, 0], ["Sb", "2b", 0.75, 0.25, 0.5], ["Sb", "2c", 0.25, 0.25, 0.8457]], "relaxed_in": "r²SCAN+rVV10", "starting_structure": "a calculated one from the Materials Project", "slab": {"atoms": 16, "thickness_A": 11.0, "surface_cell": {"a": 4.32, "b": 8.63, "gamma": 90.0}}}, "values": {"surface_energy_J_per_m2": 0.94, "work_function_eV": 4.76, "tensile_surface_stress_averaged_over_directions_N_per_m": 0.9, "outer_atoms_move_out_from_slab_middle_A": {"Sb": {"least": -0.16, "greatest": 0.09}}, "moment_within_spheres_of_topmost_atoms_μB": {"Mn": 4.0}, "their_moment_within_spheres_in_the_crystal_μB": {"Mn": 4.08}}, "ground_state": {"method": "r²SCAN+rVV10", "program": "dft", "energy_above_hull_meV_per_atom": 0, "magnetic_order": "antiferromagnetic"}, "notes_on_the_results": {"notes": ["Another cut of this face gives 1.07 J/m², as the mean of its two sides."]}, "run_times": {"this_property": ["The learned potential PET-OMat, first guess at the structure, which DFT may not use (8 atoms): 11 s on 4 vCPUs (AMD EPYC).", "The learned potential PET-OMat, screening and relaxations of candidate slabs, 4 runs (at most 96 atoms): from 22 s (1 face) to 3.9 min (12 faces) on 16 vCPUs, summing to 6.3 min.", "r²SCAN+rVV10 relaxation in a fixed cell, 4 runs (spin-polarised, cell with vacuum): from 30 s (8 atoms, 81 k-points, 4 steps) to 4.0 min (24 atoms, 36 k-points, 9 steps) on 16 vCPUs (AMD EPYC), summing to 9.3 min.", "r²SCAN+rVV10 single point, 8 runs (spin-polarised): from 23 s (8 atoms, 169 k-points, cell with vacuum) to 2.0 min (24 atoms, 65 k-points, cell with vacuum) on 16 vCPUs (AMD EPYC), summing to 10 min.", "r²SCAN+rVV10 single point with band energies, 2 runs (24 atoms, 65 k-points, bands at 21 k-points, spin-polarised, cell with vacuum): 2.9 to 3.1 min each on 16 vCPUs (AMD EPYC).", "Together these used 8.6 vCPU-hours.", "These runs were for 4 cuts of its faces together."]}}